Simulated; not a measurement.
{"formula": "Ti12CuGa3", "space_group": "P4/mmm", "property": "altermagnetism and spin splitting", "method": {"name": "r²SCAN", "program": "dft", "known_error": "Its classing of a given order agreed with a second analysis for all 137 antiferromagnets in our tests, so it is as sure as the calculated order and structure."}, "notes": ["The remaining notes are on the crystal's structure and ground state.", "r²SCAN can give a metal moments that are too large, or that the real one lacks, and can choose the wrong order."], "caution": "The crystal's structure or ground state is in some doubt; see the notes after the results.", "structure": {"cell": {"a": 3.998, "c": 16.044}, "sites": [["Ti", "1a", 0, 0, 0], ["Ti", "1b", 0, 0, 0.5], ["Ti", "2g", 0, 0, 0.2473], ["Ti", "4i", 0, 0.5, 0.1231], ["Ti", "4i", 0, 0.5, 0.3744], ["Cu", "1c", 0.5, 0.5, 0], ["Ga", "1d", 0.5, 0.5, 0.5], ["Ga", "2h", 0.5, 0.5, 0.2471]], "relaxed_in": "r²SCAN", "starting_structure": "a calculated one from the Alexandria database"}, "values": {"is_altermagnet": false, "largest_spin_moment_within_a_sphere_μB": 0.79}, "ground_state": {"method": "r²SCAN", "program": "dft", "energy_above_hull_meV_per_atom": 30, "magnetic_order": "antiferromagnetic"}, "notes_on_the_results": {"notes": ["In the calculated order, spins are opposed in all of the Ti2–Ti5 pairs at 2.84 Å and in all of the Ti3–Ti5 pairs at 2.86 Å. An element's sites are numbered as they come in the structure. The real crystal's pattern can be another.", "It isn't an altermagnet, since a translation takes one spin's atoms to the other's, which makes the two spins' bands the same at every k-point. None of the orders that were searched is one.", "The remaining notes are on the crystal's structure and ground state.", "In its magnetic order, a distortion strains the crystal by up to 0.3%, which is averaged out in the structure that is given."]}}